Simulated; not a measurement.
{"series": "Guests making the same hops into vacancies of amorphous MoN: hop 3, between sites of Mo", "what_changes": "the guest", "about": "These values are gathered from the members' own records, and the series may have further members that aren't given here. A pair of members is compared in the methods that have both. The methods disagree on it if two put it in opposite orders, each by more than any stated margin, and it's otherwise too close to tell if one is within that margin. Signs are counted likewise. A percentage is null where the mean size is within the margin. Agreement between methods doesn't show that they're right.", "quantities": [{"quantity": "the energy of putting the guest on that site, against both elements, in eV", "methods_and_checks": ["Plane-wave PAW DFT, on paths that a learned potential proposed, in cells of 100 to 120 atoms that learned potentials quenched. The other methods are single points on them, and PBEsol's and RPBE's are scaled to their own volumes. This sort of host hasn't been checked. In metallic glasses, changes between guests in the main method's mean activation over the host's own atom missed those in measured activation energies of diffusion by 105% of their size. Sites differ, and one guest's barriers in one host scatter by a median 60% of their mean."], "members": [{"member": "Li", "r²SCAN": -0.66, "PBEsol": -0.42, "RPBE": -0.72}, {"member": "Be", "r²SCAN": -0.23, "PBEsol": 0.24, "RPBE": -0.19}, {"member": "B", "note": "With no vacancy beside it, the guest slid 1.1 Å off the site.", "r²SCAN": 0.85, "PBEsol": 1.06, "RPBE": 0.71}, {"member": "Na", "r²SCAN": 0.32, "PBEsol": 0.71, "RPBE": 0.54}, {"member": "Mg", "r²SCAN": -0.63, "PBEsol": -0.29, "RPBE": -0.51}, {"member": "Al", "r²SCAN": -0.67, "PBEsol": -0.19, "RPBE": -0.49}, {"member": "Si", "r²SCAN": 0.04, "PBEsol": -0.09, "RPBE": 0.07}, {"member": "P", "r²SCAN": 0.56, "PBEsol": 0.52, "RPBE": 0.61}, {"member": "K", "r²SCAN": 2.19, "PBEsol": 2.46, "RPBE": 2.4}, {"member": "Ti", "r²SCAN": -2.19, "PBEsol": -2.04, "RPBE": -1.98}, {"member": "V", "r²SCAN": -1.12, "PBEsol": -0.95, "RPBE": -0.96}, {"member": "Cr"}, {"member": "Mn"}, {"member": "Fe"}, {"member": "Co"}, {"member": "Ni"}, {"member": "Cu", "r²SCAN": 1.14, "PBEsol": 1.15, "RPBE": 1.03}, {"member": "Zn", "r²SCAN": 0.62, "PBEsol": 0.85, "RPBE": 0.67}, {"member": "Ga", "r²SCAN": 0.54, "PBEsol": 0.53, "RPBE": 0.55}, {"member": "Ge", "r²SCAN": 1.19, "PBEsol": 1.02, "RPBE": 1.07}, {"member": "Y", "r²SCAN": -1.69, "PBEsol": -1.64, "RPBE": -1.53}, {"member": "Zr", "r²SCAN": -2.23, "PBEsol": -2.16, "RPBE": -2.06}, {"member": "Nb", "r²SCAN": -1.16, "PBEsol": -1.04, "RPBE": -1.02}, {"member": "Ru", "r²SCAN": 0.9, "PBEsol": 1.0, "RPBE": 0.92}, {"member": "Rh", "r²SCAN": 0.52, "PBEsol": 0.59, "RPBE": 0.54}, {"member": "Pd", "r²SCAN": 0.96, "PBEsol": 0.97, "RPBE": 0.94}, {"member": "Ag", "r²SCAN": 1.93, "PBEsol": 1.91, "RPBE": 1.87}, {"member": "In", "r²SCAN": 1.42, "PBEsol": 1.47, "RPBE": 1.55}, {"member": "Sn", "r²SCAN": 1.46, "RPBE": 1.52}, {"member": "Sb", "r²SCAN": 2.21, "PBEsol": 2.11, "RPBE": 2.15}, {"member": "La", "r²SCAN": -0.72, "PBEsol": -0.56, "RPBE": -0.69}, {"member": "Hf", "r²SCAN": -1.98, "PBEsol": -1.81, "RPBE": -1.74}, {"member": "Ta", "r²SCAN": -1.14, "PBEsol": -1.03, "RPBE": -1.01}, {"member": "W", "r²SCAN": 0.27, "PBEsol": 0.23, "RPBE": 0.24}, {"member": "Re", "r²SCAN": 0.83, "PBEsol": 0.85, "RPBE": 0.82}, {"member": "Ir", "r²SCAN": 1.0, "PBEsol": 1.03, "RPBE": 0.99}, {"member": "Pt", "r²SCAN": 1.1, "PBEsol": 1.17, "RPBE": 1.12}, {"member": "Au", "r²SCAN": 2.02, "PBEsol": 2.0, "RPBE": 1.95}, {"member": "Bi", "r²SCAN": 3.15, "PBEsol": 2.98, "RPBE": 2.98}]}, {"quantity": "the guest's binding to the vacancy, positive where they attract, in eV", "methods_and_checks": ["Plane-wave PAW DFT, on paths that a learned potential proposed, in cells of 100 to 120 atoms that learned potentials quenched. The other methods are single points on them, and PBEsol's and RPBE's are scaled to their own volumes. This sort of host hasn't been checked. In metallic glasses, changes between guests in the main method's mean activation over the host's own atom missed those in measured activation energies of diffusion by 105% of their size. Sites differ, and one guest's barriers in one host scatter by a median 60% of their mean."], "members": [{"member": "Li", "note": "Beside the vacancy the guest led to an arrangement that is lower for the host's own atom too, and that gain would count as binding."}, {"member": "Be", "note": "Beside the vacancy the guest led to an arrangement that is lower for the host's own atom too, and that gain would count as binding."}, {"member": "B", "note": "The guest's places with and without the vacancy are 1.1 Å apart, so the difference between two sites might count as binding."}, {"member": "Na", "r²SCAN": 0.84, "PBEsol": 0.79, "RPBE": 0.99}, {"member": "Mg", "note": "Beside the vacancy the guest led to an arrangement that is lower for the host's own atom too, and that gain would count as binding."}, {"member": "Al", "note": "Beside the vacancy the guest led to an arrangement that is lower for the host's own atom too, and that gain would count as binding."}, {"member": "Si", "note": "Beside the vacancy the guest led to an arrangement that is lower for the host's own atom too, and that gain would count as binding."}, {"member": "P", "note": "The guest's places with and without the vacancy are 2.0 Å apart, so the difference between two sites would count as binding."}, {"member": "K", "r²SCAN": 1.85, "PBEsol": 1.77, "RPBE": 1.75}, {"member": "Ti", "note": "Beside the vacancy the guest led to an arrangement that is lower for the host's own atom too, and that gain would count as binding."}, {"member": "V", "note": "Beside the vacancy the guest led to an arrangement that is lower for the host's own atom too, and that gain would count as binding."}, {"member": "Cr"}, {"member": "Mn"}, {"member": "Fe"}, {"member": "Co"}, {"member": "Ni"}, {"member": "Cu", "note": "The guest's places with and without the vacancy are 1.1 Å apart, so the difference between two sites might count as binding."}, {"member": "Zn", "note": "Beside the vacancy the guest led to an arrangement that is lower for the host's own atom too, and that gain would count as binding."}, {"member": "Ga", "note": "Beside the vacancy the guest led to an arrangement that is lower for the host's own atom too, and that gain would count as binding."}, {"member": "Ge", "note": "Its record lists a doubt.", "r²SCAN": 0.24, "PBEsol": 0.08, "RPBE": 0.19}, {"member": "Y", "note": "Its record lists a doubt.", "r²SCAN": 1.46, "PBEsol": 1.27, "RPBE": 1.26}, {"member": "Zr", "note": "Beside the vacancy the guest led to an arrangement that is lower for the host's own atom too, and that gain would count as binding."}, {"member": "Nb", "note": "Beside the vacancy the guest led to an arrangement that is lower for the host's own atom too, and that gain would count as binding."}, {"member": "Ru", "note": "Beside the vacancy the guest led to an arrangement that is lower for the host's own atom too, and that gain would count as binding."}, {"member": "Rh", "note": "Beside the vacancy the guest led to an arrangement that is lower for the host's own atom too, and that gain would count as binding."}, {"member": "Pd", "note": "Beside the vacancy the guest led to an arrangement that is lower for the host's own atom too, and that gain would count as binding."}, {"member": "Ag", "note": "The pair falls from its start with hardly any barrier, so that is no resting place."}, {"member": "In", "note": "Its record lists a doubt.", "r²SCAN": 0.72, "PBEsol": 0.55, "RPBE": 0.64}, {"member": "Sn", "r²SCAN": 0.31, "PBEsol": 0.33, "RPBE": 0.37}, {"member": "Sb", "note": "The pair falls from its start with hardly any barrier, so that is no resting place."}, {"member": "La", "r²SCAN": 1.86, "PBEsol": 1.8, "RPBE": 1.66}, {"member": "Hf", "note": "Beside the vacancy the guest led to an arrangement that is lower for the host's own atom too, and that gain would count as binding."}, {"member": "Ta", "note": "Beside the vacancy the guest led to an arrangement that is lower for the host's own atom too, and that gain would count as binding."}, {"member": "W", "r²SCAN": 0.01, "PBEsol": -0.03, "RPBE": -0.02}, {"member": "Re", "note": "Beside the vacancy the guest led to an arrangement that is lower for the host's own atom too, and that gain would count as binding."}, {"member": "Ir", "note": "Beside the vacancy the guest led to an arrangement that is lower for the host's own atom too, and that gain would count as binding."}, {"member": "Pt", "note": "Beside the vacancy the guest led to an arrangement that is lower for the host's own atom too, and that gain would count as binding."}, {"member": "Au", "note": "The guest's places with and without the vacancy are 1.2 Å apart, so the difference between two sites might count as binding."}, {"member": "Bi", "r²SCAN": 1.42, "PBEsol": 1.28, "RPBE": 1.3}], "agreement": {"margin": 0.05, "all methods": {"on_each_member's_sign": {"agree": 8, "disagree": 0, "too_close_to_tell": 1}, "on_each_pair's_order": {"agree": 34, "disagree": 0, "too_close_to_tell": 2}}, "PBEsol against r²SCAN": {"on_each_member's_sign": {"agree": 8, "disagree": 0, "too_close_to_tell": 1}, "on_each_pair's_order": {"agree": 34, "disagree": 0, "too_close_to_tell": 2}, "mean_difference": -0.0967, "mean_absolute_difference_as_percent_of_the_mean_size": 10.4, "mean_absolute_difference_in_changes_between_members_as_percent_of_their_mean_size": 10.0}, "RPBE against r²SCAN": {"on_each_member's_sign": {"agree": 8, "disagree": 0, "too_close_to_tell": 1}, "on_each_pair's_order": {"agree": 34, "disagree": 0, "too_close_to_tell": 2}, "mean_difference": -0.0633, "mean_absolute_difference_as_percent_of_the_mean_size": 11.4, "mean_absolute_difference_in_changes_between_members_as_percent_of_their_mean_size": 15.8}}}, {"quantity": "the hop's barrier, in eV", "methods_and_checks": ["Plane-wave PAW DFT, on paths that a learned potential proposed, in cells of 100 to 120 atoms that learned potentials quenched. The other methods are single points on them, and PBEsol's and RPBE's are scaled to their own volumes. This sort of host hasn't been checked. In metallic glasses, changes between guests in the main method's mean activation over the host's own atom missed those in measured activation energies of diffusion by 105% of their size. Sites differ, and one guest's barriers in one host scatter by a median 60% of their mean."], "members": [{"member": "Li", "note": "Its record lists a doubt.", "r²SCAN": 0.34, "PBEsol": 0.36, "RPBE": 0.28}, {"member": "Be", "note": "Its record lists a doubt.", "r²SCAN": 0.79, "PBEsol": 0.67, "RPBE": 0.71}, {"member": "B", "note": "Its record lists a doubt.", "r²SCAN": 0.27, "PBEsol": 0.27, "RPBE": 0.3}, {"member": "Na", "note": "From both sites the guest relaxed to within 1 Å of one place, so it makes no hop between them."}, {"member": "Mg", "note": "Its record lists a doubt.", "r²SCAN": 0.65, "PBEsol": 0.61, "RPBE": 0.55}, {"member": "Al", "note": "Its record lists a doubt.", "PBEsol": 0.91, "RPBE": 0.89}, {"member": "Si", "note": "Its record lists a doubt.", "r²SCAN": 1.02, "PBEsol": 1.08, "RPBE": 0.9}, {"member": "P", "note": "Its record lists a doubt.", "r²SCAN": 1.4, "PBEsol": 1.16, "RPBE": 1.13}, {"member": "K", "note": "From both sites the guest relaxed to within 1 Å of one place, so it makes no hop between them."}, {"member": "Ti", "note": "Its record lists a doubt.", "PBEsol": 1.47, "RPBE": 1.31}, {"member": "V", "note": "Its record lists a doubt.", "r²SCAN": 0.8, "PBEsol": 0.79, "RPBE": 0.68}, {"member": "Cr"}, {"member": "Mn"}, {"member": "Fe"}, {"member": "Co"}, {"member": "Ni"}, {"member": "Cu", "note": "Its record lists a doubt.", "r²SCAN": 0.57, "PBEsol": 0.61, "RPBE": 0.43}, {"member": "Zn", "note": "Its record lists a doubt.", "r²SCAN": 0.35, "PBEsol": 0.36, "RPBE": 0.2}, {"member": "Ga", "note": "Its record lists a doubt.", "r²SCAN": 0.67, "PBEsol": 0.6, "RPBE": 0.47}, {"member": "Ge", "note": "Its record lists a doubt.", "r²SCAN": 0.68, "PBEsol": 0.65, "RPBE": 0.52}, {"member": "Y", "note": "Its record lists a doubt.", "r²SCAN": 0.62, "PBEsol": 0.65, "RPBE": 0.57}, {"member": "Zr", "note": "Its record lists a doubt.", "r²SCAN": 0.77, "PBEsol": 0.8, "RPBE": 0.67}, {"member": "Nb", "note": "Its record lists a doubt.", "r²SCAN": 1.27, "PBEsol": 1.15, "RPBE": 1.05}, {"member": "Mo", "r²SCAN": 1.79, "PBEsol": 1.87, "RPBE": 1.65}, {"member": "Ru", "note": "Its record lists a doubt.", "PBEsol": 1.67, "RPBE": 1.45}, {"member": "Rh", "note": "Its record lists a doubt.", "r²SCAN": 0.95, "PBEsol": 1.14, "RPBE": 0.94}, {"member": "Pd", "note": "Its record lists a doubt.", "r²SCAN": 0.44, "PBEsol": 0.54, "RPBE": 0.38}, {"member": "Ag", "note": "The guest hardly rests at its start, as its path rises by under 0.05 eV, on the band or in the single points."}, {"member": "In", "note": "Its record lists a doubt.", "r²SCAN": 0.27, "PBEsol": 0.18, "RPBE": 0.18}, {"member": "Sn", "note": "From both sites the guest relaxed to within 1 Å of one place, so it makes no hop between them."}, {"member": "Sb", "note": "The guest hardly rests at its start, as its path rises by under 0.05 eV, on the band or in the single points."}, {"member": "La", "note": "From both sites the guest relaxed to within 1 Å of one place, so it makes no hop between them."}, {"member": "Hf", "note": "Its record lists a doubt.", "r²SCAN": 0.78, "PBEsol": 0.8, "RPBE": 0.67}, {"member": "Ta", "note": "Its record lists a doubt.", "r²SCAN": 1.24, "PBEsol": 1.21, "RPBE": 1.09}, {"member": "W", "r²SCAN": 2.23, "PBEsol": 2.16, "RPBE": 2.01}, {"member": "Re", "note": "Its record lists a doubt.", "r²SCAN": 1.92, "PBEsol": 1.86, "RPBE": 1.74}, {"member": "Ir", "note": "Its record lists a doubt.", "r²SCAN": 1.29, "PBEsol": 1.48, "RPBE": 1.25}, {"member": "Pt", "note": "Its record lists a doubt.", "r²SCAN": 0.54, "PBEsol": 0.51, "RPBE": 0.52}, {"member": "Au", "note": "Its record lists a doubt.", "r²SCAN": 0.12, "PBEsol": 0.12, "RPBE": 0.05}, {"member": "Bi", "note": "From both sites the guest relaxed to within 1 Å of one place, so it makes no hop between them."}]}, {"quantity": "the energy of forming the vacancy beside the guest and making the hop, over that for the host's own atom, in eV", "methods_and_checks": ["Plane-wave PAW DFT, on paths that a learned potential proposed, in cells of 100 to 120 atoms that learned potentials quenched. The other methods are single points on them, and PBEsol's and RPBE's are scaled to their own volumes. This sort of host hasn't been checked. In metallic glasses, changes between guests in the main method's mean activation over the host's own atom missed those in measured activation energies of diffusion by 105% of their size. Sites differ, and one guest's barriers in one host scatter by a median 60% of their mean."], "members": [{"member": "Li", "note": "Beside the vacancy the guest led to an arrangement that is lower for the host's own atom too, and that gain would count as binding."}, {"member": "Be", "note": "Beside the vacancy the guest led to an arrangement that is lower for the host's own atom too, and that gain would count as binding."}, {"member": "B", "note": "The guest's places with and without the vacancy are 1.1 Å apart, so the difference between two sites might count as binding."}, {"member": "Na", "note": "From both sites the guest relaxed to within 1 Å of one place, so it makes no hop between them."}, {"member": "Mg", "note": "Beside the vacancy the guest led to an arrangement that is lower for the host's own atom too, and that gain would count as binding."}, {"member": "Al", "note": "Beside the vacancy the guest led to an arrangement that is lower for the host's own atom too, and that gain would count as binding."}, {"member": "Si", "note": "Beside the vacancy the guest led to an arrangement that is lower for the host's own atom too, and that gain would count as binding."}, {"member": "P", "note": "The guest's places with and without the vacancy are 2.0 Å apart, so the difference between two sites would count as binding."}, {"member": "K", "note": "From both sites the guest relaxed to within 1 Å of one place, so it makes no hop between them."}, {"member": "Ti", "note": "Beside the vacancy the guest led to an arrangement that is lower for the host's own atom too, and that gain would count as binding."}, {"member": "V", "note": "Beside the vacancy the guest led to an arrangement that is lower for the host's own atom too, and that gain would count as binding."}, {"member": "Cr"}, {"member": "Mn"}, {"member": "Fe"}, {"member": "Co"}, {"member": "Ni"}, {"member": "Cu", "note": "The guest's places with and without the vacancy are 1.1 Å apart, so the difference between two sites might count as binding."}, {"member": "Zn", "note": "Beside the vacancy the guest led to an arrangement that is lower for the host's own atom too, and that gain would count as binding."}, {"member": "Ga", "note": "Beside the vacancy the guest led to an arrangement that is lower for the host's own atom too, and that gain would count as binding."}, {"member": "Ge", "note": "Its record lists a doubt.", "r²SCAN": -1.35, "PBEsol": -1.31, "RPBE": -1.32}, {"member": "Y", "note": "Its record lists a doubt.", "r²SCAN": -2.63, "PBEsol": -2.49, "RPBE": -2.34}, {"member": "Zr", "note": "Beside the vacancy the guest led to an arrangement that is lower for the host's own atom too, and that gain would count as binding."}, {"member": "Nb", "note": "Beside the vacancy the guest led to an arrangement that is lower for the host's own atom too, and that gain would count as binding."}, {"member": "Ru", "note": "Beside the vacancy the guest led to an arrangement that is lower for the host's own atom too, and that gain would count as binding."}, {"member": "Rh", "note": "Beside the vacancy the guest led to an arrangement that is lower for the host's own atom too, and that gain would count as binding."}, {"member": "Pd", "note": "Beside the vacancy the guest led to an arrangement that is lower for the host's own atom too, and that gain would count as binding."}, {"member": "Ag", "note": "The guest hardly rests at its start, as its path rises by under 0.05 eV, on the band or in the single points."}, {"member": "In", "note": "Its record lists a doubt.", "r²SCAN": -2.24, "PBEsol": -2.24, "RPBE": -2.12}, {"member": "Sn", "note": "From both sites the guest relaxed to within 1 Å of one place, so it makes no hop between them."}, {"member": "Sb", "note": "The guest hardly rests at its start, as its path rises by under 0.05 eV, on the band or in the single points."}, {"member": "La", "note": "From both sites the guest relaxed to within 1 Å of one place, so it makes no hop between them."}, {"member": "Hf", "note": "Beside the vacancy the guest led to an arrangement that is lower for the host's own atom too, and that gain would count as binding."}, {"member": "Ta", "note": "Beside the vacancy the guest led to an arrangement that is lower for the host's own atom too, and that gain would count as binding."}, {"member": "W", "r²SCAN": 0.43, "PBEsol": 0.32, "RPBE": 0.39}, {"member": "Re", "note": "Beside the vacancy the guest led to an arrangement that is lower for the host's own atom too, and that gain would count as binding."}, {"member": "Ir", "note": "Beside the vacancy the guest led to an arrangement that is lower for the host's own atom too, and that gain would count as binding."}, {"member": "Pt", "note": "Beside the vacancy the guest led to an arrangement that is lower for the host's own atom too, and that gain would count as binding."}, {"member": "Au", "note": "The guest's places with and without the vacancy are 1.2 Å apart, so the difference between two sites might count as binding."}, {"member": "Bi", "note": "From both sites the guest relaxed to within 1 Å of one place, so it makes no hop between them."}], "agreement": {"margin": 0.05, "all methods": {"on_each_member's_sign": {"agree": 4, "disagree": 0}, "on_each_pair's_order": {"agree": 6, "disagree": 0}}, "PBEsol against r²SCAN": {"on_each_member's_sign": {"agree": 4, "disagree": 0}, "on_each_pair's_order": {"agree": 6, "disagree": 0}, "mean_difference": 0.0175, "mean_absolute_difference_as_percent_of_the_mean_size": 4.4, "mean_absolute_difference_in_changes_between_members_as_percent_of_their_mean_size": 7.8}, "RPBE against r²SCAN": {"on_each_member's_sign": {"agree": 4, "disagree": 0}, "on_each_pair's_order": {"agree": 6, "disagree": 0}, "mean_difference": 0.1, "mean_absolute_difference_as_percent_of_the_mean_size": 7.2, "mean_absolute_difference_in_changes_between_members_as_percent_of_their_mean_size": 10.7}}}]}